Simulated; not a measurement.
{"formula": "Co2RhIr", "space_group": "I-4m2", "property": "orbital make-up of the electronic states", "method": {"name": "r²SCAN, with Löwdin's projections of the states", "program": "our DFT code", "known_error": "In our tests on 61 crystals, our DFT code and VASP agreed within 0.05 eV on a centre and 1 point on a share nine times in ten, but another choice of orbitals often changes a share by 10 to 60% of itself, and typically moves a centre by 0.1 eV, or by 0.3 for an early metal's d and 0.7 for a metal's p."}, "notes": ["Our DFT code projects the states on free atoms' orbitals, made orthogonal by Löwdin's method, and our own script averages over energy, so counts and shares are approximate.", "A shell's centre is the mean energy of the middle 80% of its filled states, over all its element's atoms, and its marks are the means around their 10% and 90% points. Its count includes its share of the bonds, so a formally empty shell has one too.", "Energies are from the Fermi level, and states are counted down to −12 eV. A shell may have gaps between its marks, so its centre is a mean and needn't be a level. Weight in a distant band can pull a mark far out, and the centre too.", "Densities of states are of both spins, and are converged to about 5%, except beside narrow peaks and in dips. Those at the Fermi level are averaged over about 0.1 eV, so beside a steep edge they take in its tail.", "The rest of the states lies in shells that aren't named, such as most elements' outer s, or in no orbital, as between the atoms. Most metals' empty p shells aren't projected on, so their neighbours' counts and shares take in part of that weight.", "These states are calculated without spin–orbit coupling, which would split Ir 5d.", "The remaining notes are on the crystal's structure and ground state.", "r²SCAN puts the magnetic metals Cr, Fe and Co too low in energy beside many of their compounds, so one that has been made can seem unstable, most of all where that element is among its competing phases.", "r²SCAN can give a metal moments that are too large, or that the real one lacks, and can choose the wrong order."], "values": {"filled_shells": {"Co 3d": {"electrons_per_atom": 7.7, "centre_eV": -2.71, "lower_mark_eV": -5.1, "upper_mark_eV": -0.7}, "Rh 4d": {"electrons_per_atom": 8.3, "centre_eV": -3.24, "lower_mark_eV": -5.8, "upper_mark_eV": -0.7}, "Ir 5d": {"electrons_per_atom": 8.0, "centre_eV": -3.63, "lower_mark_eV": -5.9, "upper_mark_eV": -0.8}}, "states_at_the_fermi_level_per_eV_per_atom": 1.14, "mean_states_per_eV_per_atom_in_ranges_from_the_fermi_level": {"−1.5 to 0 eV": 1.3, "−0.3 to 0 eV": 1.1, "0 to 0.3 eV": 1.15, "0 to 1.5 eV": 1.09}, "shares_at_the_fermi_level_percent": {"Co 3d": 44, "Ir 5d": 27, "Rh 4d": 24, "the rest": 5}, "states_at_the_fermi_level_per_eV_per_atom_of_its_element": {"Co 3d": 1.0, "Rh 4d": 1.08, "Ir 5d": 1.21}}, "structure": {"cell": {"a": 3.693, "c": 7.384}, "sites": [["Co", "2a", 0, 0, 0], ["Co", "2c", 0, 0.5, 0.25], ["Rh", "2b", 0, 0, 0.5], ["Ir", "2d", 0, 0.5, 0.75]], "relaxed_in": "r²SCAN", "starting_structure": "a calculated one from the Alexandria database"}, "ground_state": {"method": "r²SCAN", "program": "our DFT code", "energy_above_hull_meV_per_atom": 81, "magnetic_order": "ferromagnetic"}, "notes_on_the_results": {"notes": ["Within 1.5 eV of the Fermi level the density of states, per eV and atom and averaged over about 0.1 eV, is highest (1.64) at −1.45 eV. Within 1.5 eV of the Fermi level it is lowest (0.83) at the upper end of that range.", "The remaining notes are on the crystal's structure and ground state.", "Another structure of this formula, one built by analogy with a form of Mn₂RhIr, in space group Fm-3m, lies 26 meV per atom below the crystal."]}, "run_times": {"this_property": ["Our DFT code, r²SCAN single point with density of states (4 atoms, 11×11×11 k-mesh, 20×20×20 k-mesh for the density of states, spin-polarised): 63 s on 16 vCPUs (Intel Xeon)."]}}